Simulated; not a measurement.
{"material": "amorphous Ta₀.₈Hf₀.₂O₂.₀₆N₀.₂₃ on GaN", "family": "amorphous insulators on GaN and silicon carbide", "design": {"channel": "GaN", "host": "Ta", "guest": "Hf", "share": 0.2, "nitrogen": 0.1}, "what": "one periodic stack of amorphous Ta₀.₈Hf₀.₂O₂.₀₆N₀.₂₃ and GaN(0001), with two interfaces", "formula": "Ga120Hf6Ta24H18N128O69", "method": "Quenched from the melt with the learned potential PET-MAD, and partly relaxed in r²SCAN with the channel's inner planes held. The barriers use this stack's line-up, HSE06 edges for the channel, and dielectric-dependent PBE0 edges for the vibrating glass. The channel is two mirrored halves, whose backs are capped with hydrogen and face each other across a gap.", "check_against_measurements": {"summary": "Barriers for holes were compared with 18 photoemission values from three groups, mostly of simple oxides on GaN. A change of insulator within one group's values was 0.63 eV off, against 1.03 eV for predicting no change, but among the metal oxides alone it was hardly better than predicting no change. Barriers for electrons failed the same check (1.6 eV off, no better than no change), and oxynitrides, the interface's own dipole and the other properties are unchecked.", "properties": {"barrier for holes": {"bar": "missed, with an error in a change of 0.63 eV, where 0.5 was allowed and predicting no change gives 1.03", "least_change_taken_as_resolved": "0.65 eV"}}, "failed": {"barrier for electrons": "an error in a change of 1.63 eV, against a bar of 0.50 and 1.60 for predicting no change"}}, "known_limit": "Against 12 measured cases on GaN and SiC, ten of this method's conduction edges were within about 0.8 eV, as often high as low. MgO's was about 3 eV too low, and that of an oxide of Al and Ti 1.5 eV too high. So a change in the barrier for electrons between insulators was no better than predicting none.", "caveats": ["By our own rule, a cell is partly crystallised if its cations' strongest Bragg peak is over half a perfect crystal's. Glassy ones have 0.15 to 0.4 of it, and some lie between.", "The hybrid's gaps of these glasses can miss those of real films by about 2 eV either way. Silica's is 9.9 eV against a measured 8.9 (Afanas'ev and Stesmans, 2000), and MgO's barriers on GaN are 2.3 eV for holes and 0.1 for electrons, against a measured 1.2 and 2.8 (Supardan and colleagues, 2019)."], "against_photoemission": "This very pair wasn't compared. In the check's Ta₂O₅ on GaN, the insulator's conduction edge over the channel's valence edge is 0.78 eV above one group's measured value, and the barrier for holes is 0.44 eV above one group's measured value. Nitrogen moves the valence edge, and this design may miss by another amount.", "quench_ps": 13.8, "partly_crystallised": false, "strongest_bragg_peak_of_the_cations": 0.389, "barriers_ev": {"electrons": 1.097, "holes": 0.811}, "r2scan_gap_at_one_k_point_ev": 2.392, "largest_force_left_ev_angstrom": 0.085, "structure_from_learned_potential": {"lattice_angstrom": [[9.567, 5.524, 0.0], [-9.567, 5.524, 0.0], [0.0, 0.0, 44.531]], "sites_fractional": [["Ga", 0.0023, 0.5044, 0.6292], ["Ga", 0.1663, 0.8366, 0.6278], ["Ga", 0.9984, 0.001, 0.6293], ["Ga", 0.1664, 0.3367, 0.6299], ["Ga", 0.3348, 0.6692, 0.631], ["Ga", 0.3334, 0.1702, 0.627], ["Ga", 0.5011, 0.5022, 0.6296], ["Ga", 0.6618, 0.8377, 0.6328], ["Ga", 0.4957, 0.0013, 0.6259], ["Ga", 0.6688, 0.3421, 0.6317], ["Ga", 0.8348, 0.6706, 0.6323], ["Ga", 0.8345, 0.1735, 0.6305], ["N", 0.1692, 0.6692, 0.6151], ["N", 0.33, 0.0027, 0.6129], ["N", 0.1641, 0.1695, 0.6156], ["N", 0.334, 0.5017, 0.6159], ["N", 0.4982, 0.8335, 0.6147], ["N", 0.5021, 0.3377, 0.6152], ["N", 0.6688, 0.6729, 0.6174], ["N", 0.83, 0.0032, 0.6172], ["N", 0.6673, 0.1733, 0.6166], ["N", 0.8366, 0.5063, 0.616], ["N", 0.9972, 0.8338, 0.6149], ["N", 0.0004, 0.3369, 0.615], ["Ga", 0.1674, 0.6667, 0.5717], ["Ga", 0.3324, 0.9999, 0.5703], ["Ga", 0.1659, 0.167, 0.5716], ["Ga", 0.3334, 0.5003, 0.572], ["Ga", 0.4999, 0.8322, 0.5715], ["Ga", 0.5011, 0.3344, 0.5716], ["Ga", 0.6678, 0.6683, 0.5728], ["Ga", 0.832, 0.0, 0.5726], ["Ga", 0.6677, 0.1688, 0.5721], ["Ga", 0.834, 0.5013, 0.5722], ["Ga", 0.999, 0.8326, 0.5716], ["Ga", 0.0001, 0.3338, 0.5716], ["N", 0.0, 0.5, 0.5574], ["N", 0.1667, 0.8333, 0.5574], ["N", 0.0, 0.0, 0.5574], ["N", 0.1667, 0.3333, 0.5574], ["N", 0.3333, 0.6667, 0.5574], ["N", 0.3333, 0.1667, 0.5574], ["N", 0.5, 0.5, 0.5574], ["N", 0.6667, 0.8333, 0.5574], ["N", 0.5, 0.0, 0.5574], ["N", 0.6667, 0.3333, 0.5574], ["N", 0.8333, 0.6667, 0.5574], ["N", 0.8333, 0.1667, 0.5574], ["Ga", 0.0, 0.5, 0.5134], ["Ga", 0.1667, 0.8333, 0.5134], ["Ga", 0.0, 0.0, 0.5134], ["Ga", 0.1667, 0.3333, 0.5134], ["Ga", 0.3333, 0.6667, 0.5134], ["Ga", 0.3333, 0.1667, 0.5134], ["Ga", 0.5, 0.5, 0.5134], ["Ga", 0.6667, 0.8333, 0.5134], ["Ga", 0.5, 0.0, 0.5134], ["Ga", 0.6667, 0.3333, 0.5134], ["Ga", 0.8333, 0.6667, 0.5134], ["Ga", 0.8333, 0.1667, 0.5134], ["N", 0.1667, 0.6667, 0.499], ["N", 0.3333, 1.0, 0.499], ["N", 0.1667, 0.1667, 0.499], ["N", 0.3333, 0.5, 0.499], ["N", 0.5, 0.8333, 0.499], ["N", 0.5, 0.3333, 0.499], ["N", 0.6667, 0.6667, 0.499], ["N", 0.8333, 1.0, 0.499], ["N", 0.6667, 0.1667, 0.499], ["N", 0.8333, 0.5, 0.499], ["N", 0.0, 0.8333, 0.499], ["N", 1.0, 0.3333, 0.499], ["Ga", 0.1667, 0.6667, 0.4551], ["Ga", 0.3333, 1.0, 0.4551], ["Ga", 0.1667, 0.1667, 0.4551], ["Ga", 0.3333, 0.5, 0.4551], ["Ga", 0.5, 0.8333, 0.4551], ["Ga", 0.5, 0.3333, 0.4551], ["Ga", 0.6667, 0.6667, 0.4551], ["Ga", 0.8333, 1.0, 0.4551], ["Ga", 0.6667, 0.1667, 0.4551], ["Ga", 0.8333, 0.5, 0.4551], ["Ga", 0.0, 0.8333, 0.4551], ["Ga", 1.0, 0.3333, 0.4551], ["N", 0.0, 0.5, 0.4407], ["N", 0.1667, 0.8333, 0.4407], ["N", 0.0, 0.0, 0.4407], ["N", 0.1667, 0.3333, 0.4407], ["N", 0.3333, 0.6667, 0.4407], ["N", 0.3333, 0.1667, 0.4407], ["N", 0.5, 0.5, 0.4407], ["N", 0.6667, 0.8333, 0.4407], ["N", 0.5, 0.0, 0.4407], ["N", 0.6667, 0.3333, 0.4407], ["N", 0.8333, 0.6667, 0.4407], ["N", 0.8333, 0.1667, 0.4407], ["Ga", 0.0, 0.5, 0.3968], ["Ga", 0.1667, 0.8333, 0.3968], ["Ga", 0.0, 0.0, 0.3968], ["Ga", 0.1667, 0.3333, 0.3968], ["Ga", 0.3333, 0.6667, 0.3968], ["Ga", 0.3333, 0.1667, 0.3968], ["Ga", 0.5, 0.5, 0.3968], ["Ga", 0.6667, 0.8333, 0.3968], ["Ga", 0.5, 0.0, 0.3968], ["Ga", 0.6667, 0.3333, 0.3968], ["Ga", 0.8333, 0.6667, 0.3968], ["Ga", 0.8333, 0.1667, 0.3968], ["N", 0.1667, 0.6667, 0.3824], ["N", 0.3333, 1.0, 0.3824], ["N", 0.1667, 0.1667, 0.3824], ["N", 0.3333, 0.5, 0.3824], ["N", 0.5, 0.8333, 0.3824], ["N", 0.5, 0.3333, 0.3824], ["N", 0.6667, 0.6667, 0.3824], ["N", 0.8333, 1.0, 0.3824], ["N", 0.6667, 0.1667, 0.3824], ["N", 0.8333, 0.5, 0.3824], ["N", 0.0, 0.8333, 0.3824], ["N", 1.0, 0.3333, 0.3824], ["H", 0.3333, 1.0, 0.3595], ["H", 0.1667, 0.1667, 0.3595], ["H", 0.3333, 0.5, 0.3595], ["H", 0.5, 0.8333, 0.3595], ["H", 0.6667, 0.6667, 0.3595], ["H", 0.6667, 0.1667, 0.3595], ["H", 0.8333, 0.5, 0.3595], ["H", 0.0, 0.8333, 0.3595], ["H", 1.0, 0.3333, 0.3595], ["Ga", 0.0015, 0.5024, 0.0], ["Ga", 0.1695, 0.8325, 0.0029], ["Ga", 0.0027, 0.0023, 0.9999], ["Ga", 0.1655, 0.3317, 0.0026], ["Ga", 0.3338, 0.6643, 0.0005], ["Ga", 0.3331, 0.1575, 0.9975], ["Ga", 0.5001, 0.4959, 0.001], ["Ga", 0.6684, 0.8336, 0.9997], ["Ga", 0.5025, 0.9987, 0.9993], ["Ga", 0.67, 0.3344, 0.0005], ["Ga", 0.8377, 0.6681, 0.0011], ["Ga", 0.8333, 0.1657, 0.9968], ["N", 0.1682, 0.6637, 0.0152], ["N", 0.3378, 0.9983, 0.0151], ["N", 0.1733, 0.1674, 0.0143], ["N", 0.3347, 0.4986, 0.0153], ["N", 0.4999, 0.8314, 0.014], ["N", 0.4989, 0.3275, 0.0131], ["N", 0.6673, 0.6653, 0.0134], ["N", 0.8343, 0.0016, 0.014], ["N", 0.6682, 0.1651, 0.0135], ["N", 0.8347, 0.5006, 0.0154], ["N", 0.0034, 0.8372, 0.0151], ["N", 0.9969, 0.3319, 0.014], ["Ga", 0.1668, 0.6656, 0.0587], ["Ga", 0.3347, 0.0006, 0.0585], ["Ga", 0.1682, 0.1663, 0.0581], ["Ga", 0.3336, 0.5001, 0.0587], ["Ga", 0.5, 0.8334, 0.058], ["Ga", 0.4994, 0.3316, 0.0577], ["Ga", 0.6669, 0.6669, 0.058], ["Ga", 0.8337, 0.001, 0.0577], ["Ga", 0.6673, 0.1661, 0.0576], ["Ga", 0.8337, 0.5001, 0.0586], ["Ga", 0.0004, 0.8344, 0.0586], ["Ga", 0.9985, 0.3327, 0.058], ["N", 0.0, 0.5, 0.0727], ["N", 0.1667, 0.8333, 0.0727], ["N", 0.0, 0.0, 0.0727], ["N", 0.1667, 0.3333, 0.0727], ["N", 0.3333, 0.6667, 0.0727], ["N", 0.3333, 0.1667, 0.0727], ["N", 0.5, 0.5, 0.0727], ["N", 0.6667, 0.8333, 0.0727], ["N", 0.5, 0.0, 0.0727], ["N", 0.6667, 0.3333, 0.0727], ["N", 0.8333, 0.6667, 0.0727], ["N", 0.8333, 0.1667, 0.0727], ["Ga", 0.0, 0.5, 0.1166], ["Ga", 0.1667, 0.8333, 0.1166], ["Ga", 0.0, 0.0, 0.1166], ["Ga", 0.1667, 0.3333, 0.1166], ["Ga", 0.3333, 0.6667, 0.1166], ["Ga", 0.3333, 0.1667, 0.1166], ["Ga", 0.5, 0.5, 0.1166], ["Ga", 0.6667, 0.8333, 0.1166], ["Ga", 0.5, 0.0, 0.1166], ["Ga", 0.6667, 0.3333, 0.1166], ["Ga", 0.8333, 0.6667, 0.1166], ["Ga", 0.8333, 0.1667, 0.1166], ["N", 0.1667, 0.6667, 0.131], ["N", 0.3333, 1.0, 0.131], ["N", 0.1667, 0.1667, 0.131], ["N", 0.3333, 0.5, 0.131], ["N", 0.5, 0.8333, 0.131], ["N", 0.5, 0.3333, 0.131], ["N", 0.6667, 0.6667, 0.131], ["N", 0.8333, 1.0, 0.131], ["N", 0.6667, 0.1667, 0.131], ["N", 0.8333, 0.5, 0.131], ["N", 0.0, 0.8333, 0.131], ["N", 1.0, 0.3333, 0.131], ["Ga", 0.1667, 0.6667, 0.175], ["Ga", 0.3333, 1.0, 0.175], ["Ga", 0.1667, 0.1667, 0.175], ["Ga", 0.3333, 0.5, 0.175], ["Ga", 0.5, 0.8333, 0.175], ["Ga", 0.5, 0.3333, 0.175], ["Ga", 0.6667, 0.6667, 0.175], ["Ga", 0.8333, 1.0, 0.175], ["Ga", 0.6667, 0.1667, 0.175], ["Ga", 0.8333, 0.5, 0.175], ["Ga", 0.0, 0.8333, 0.175], ["Ga", 1.0, 0.3333, 0.175], ["N", 0.0, 0.5, 0.1893], ["N", 0.1667, 0.8333, 0.1893], ["N", 0.0, 0.0, 0.1893], ["N", 0.1667, 0.3333, 0.1893], ["N", 0.3333, 0.6667, 0.1893], ["N", 0.3333, 0.1667, 0.1893], ["N", 0.5, 0.5, 0.1893], ["N", 0.6667, 0.8333, 0.1893], ["N", 0.5, 0.0, 0.1893], ["N", 0.6667, 0.3333, 0.1893], ["N", 0.8333, 0.6667, 0.1893], ["N", 0.8333, 0.1667, 0.1893], ["Ga", 0.0, 0.5, 0.2333], ["Ga", 0.1667, 0.8333, 0.2333], ["Ga", 0.0, 0.0, 0.2333], ["Ga", 0.1667, 0.3333, 0.2333], ["Ga", 0.3333, 0.6667, 0.2333], ["Ga", 0.3333, 0.1667, 0.2333], ["Ga", 0.5, 0.5, 0.2333], ["Ga", 0.6667, 0.8333, 0.2333], ["Ga", 0.5, 0.0, 0.2333], ["Ga", 0.6667, 0.3333, 0.2333], ["Ga", 0.8333, 0.6667, 0.2333], ["Ga", 0.8333, 0.1667, 0.2333], ["N", 0.1667, 0.6667, 0.2477], ["N", 0.3333, 1.0, 0.2477], ["N", 0.1667, 0.1667, 0.2477], ["N", 0.3333, 0.5, 0.2477], ["N", 0.5, 0.8333, 0.2477], ["N", 0.5, 0.3333, 0.2477], ["N", 0.6667, 0.6667, 0.2477], ["N", 0.8333, 1.0, 0.2477], ["N", 0.6667, 0.1667, 0.2477], ["N", 0.8333, 0.5, 0.2477], ["N", 0.0, 0.8333, 0.2477], ["N", 1.0, 0.3333, 0.2477], ["H", 0.3333, 1.0, 0.2706], ["H", 0.1667, 0.1667, 0.2706], ["H", 0.3333, 0.5, 0.2706], ["H", 0.5, 0.8333, 0.2706], ["H", 0.6667, 0.6667, 0.2706], ["H", 0.6667, 0.1667, 0.2706], ["H", 0.8333, 0.5, 0.2706], ["H", 0.0, 0.8333, 0.2706], ["H", 1.0, 0.3333, 0.2706], ["O", 0.0579, 0.385, 0.8426], ["Ta", 0.9973, 0.8518, 0.6982], ["Ta", 0.5339, 0.7462, 0.8112], ["Ta", 0.4536, 0.6079, 0.7], ["O", 0.0606, 0.4494, 0.7792], ["Ta", 0.0167, 0.71, 0.9339], ["O", 0.6676, 0.8523, 0.959], ["O", 0.5827, 0.6043, 0.7984], ["O", 0.618, 0.945, 0.8204], ["O", 0.6879, 0.8387, 0.7797], ["O", 0.1597, 0.3479, 0.9605], ["O", 0.3353, 0.1554, 0.6678], ["O", 0.6375, 0.8211, 0.8973], ["O", 0.8686, 0.7245, 0.7977], ["Ta", 0.6988, 0.5274, 0.7973], ["O", 0.9095, 0.4873, 0.8489], ["O", 0.6214, 0.8413, 0.6732], ["O", 0.9886, 0.969, 0.6698], ["O", 0.2961, 0.239, 0.8487], ["Ta", 0.2402, 0.474, 0.7666], ["O", 0.79, 0.5418, 0.7396], ["O", 0.8778, 0.6852, 0.9612], ["O", 0.1845, 0.8196, 0.9617], ["O", 0.7383, 0.2286, 0.8305], ["Hf", 0.2564, 0.7619, 0.8042], ["O", 0.3692, 0.0923, 0.8988], ["Ta", 0.8403, 0.3542, 0.9357], ["Ta", 0.8287, 0.1871, 0.7505], ["O", 0.5434, 0.3595, 0.7816], ["O", 0.4047, 0.9288, 0.7889], ["O", 0.4596, 0.8883, 0.905], ["O", 0.3975, 0.567, 0.9018], ["Ta", 0.5737, 0.0846, 0.808], ["O", 0.4709, 0.474, 0.9592], ["O", 0.701, 0.3481, 0.9595], ["O", 0.1474, 0.3383, 0.6714], ["Ta", 0.009, 0.8637, 0.8209], ["Ta", 0.6846, 0.514, 0.7025], ["O", 0.0174, 0.046, 0.9603], ["N", 0.9338, 0.5493, 0.9054], ["O", 0.1842, 0.8307, 0.9094], ["Ta", 0.5167, 0.2241, 0.749], ["O", 0.3773, 0.7635, 0.8399], ["Ta", 0.0449, 0.4861, 0.8791], ["Hf", 0.6616, 0.9718, 0.93], ["O", 0.7315, 0.2934, 0.9002], ["N", 0.6463, 0.1728, 0.7691], ["Ta", 0.3196, 0.0146, 0.6922], ["O", 0.6896, 0.4002, 0.6709], ["Ta", 0.7087, 0.8335, 0.7392], ["O", 0.7511, 0.6481, 0.8828], ["O", 0.1276, 0.8011, 0.8321], ["O", 0.86, 0.3519, 0.7287], ["Ta", 0.8238, 0.8364, 0.8901], ["Ta", 0.9722, 0.5524, 0.7504], ["Ta", 0.1868, 0.6891, 0.6939], ["O", 0.996, 0.5195, 0.9582], ["Ta", 0.3557, 0.2476, 0.8878], ["N", 0.7292, 0.0174, 0.7275], ["Hf", 0.5449, 0.9347, 0.7014], ["O", 0.6736, 0.4651, 0.835], ["O", 0.3297, 0.4805, 0.7284], ["O", 0.5043, 0.9913, 0.9563], ["O", 0.0254, 0.6923, 0.7174], ["O", 0.0109, 0.242, 0.7297], ["O", 0.2232, 0.6296, 0.8831], ["O", 0.0288, 0.5121, 0.6713], ["O", 0.5288, 0.3559, 0.7202], ["O", 0.8905, 0.1954, 0.7902], ["O", 0.8627, 0.028, 0.9066], ["Hf", 0.3219, 0.2058, 0.8044], ["O", 0.8931, 0.8695, 0.73], ["O", 0.2348, 0.2803, 0.9128], ["O", 0.0148, 0.3506, 0.9079], ["N", 0.6367, 0.6521, 0.7183], ["O", 0.4648, 0.9889, 0.6661], ["O", 0.5359, 0.3848, 0.8901], ["O", 0.1232, 0.5332, 0.7254], ["O", 0.5026, 0.7704, 0.728], ["O", 0.9188, 0.9021, 0.8524], ["O", 0.1703, 0.9912, 0.7163], ["O", 0.327, 0.0993, 0.9573], ["O", 0.3334, 0.6342, 0.9588], ["Ta", 0.4366, 0.7325, 0.8799], ["Ta", 0.3308, 0.4843, 0.94], ["N", 0.1654, 0.836, 0.6704], ["O", 0.1023, 0.7025, 0.7734], ["O", 0.8502, 0.4654, 0.7887], ["O", 0.5075, 0.5107, 0.6716], ["Ta", 0.0098, 0.3409, 0.6945], ["Hf", 0.7415, 0.4631, 0.8775], ["Hf", 0.0161, 0.1762, 0.9327], ["O", 0.4528, 0.1436, 0.8226], ["O", 0.8576, 0.2135, 0.6718], ["O", 0.2663, 0.3448, 0.7868], ["N", 0.3536, 0.6439, 0.7871], ["Ta", 0.9139, 0.357, 0.8154], ["O", 0.5448, 0.6884, 0.85], ["O", 0.8406, 0.6813, 0.6753], ["O", 0.958, 0.8363, 0.9144], ["Ta", 0.3373, 0.9659, 0.9323], ["O", 0.5004, 0.1011, 0.7155], ["O", 0.3282, 0.8469, 0.7149], ["N", 0.8348, 0.1801, 0.9522], ["N", 0.331, 0.6586, 0.6744], ["O", 0.3401, 0.1274, 0.7633], ["O", 0.1263, 0.0329, 0.8031]]}, "structure_after_r2scan": {"lattice_angstrom": [[9.567, 5.524, 0.0], [-9.567, 5.524, 0.0], [0.0, 0.0, 44.531]], "sites_fractional": [["Ga", 0.0018, 0.5022, 0.6294], ["Ga", 0.1656, 0.8348, 0.6282], ["Ga", 0.9978, 0.9989, 0.6298], ["Ga", 0.1661, 0.3346, 0.6301], ["Ga", 0.3348, 0.6677, 0.6313], ["Ga", 0.3333, 0.1686, 0.6274], ["Ga", 0.5009, 0.5006, 0.6298], ["Ga", 0.6618, 0.8362, 0.6329], ["Ga", 0.4952, 0.9993, 0.6262], ["Ga", 0.6684, 0.3397, 0.6315], ["Ga", 0.8342, 0.6688, 0.6322], ["Ga", 0.8342, 0.1713, 0.6308], ["N", 0.1689, 0.6677, 0.6154], ["N", 0.3296, 0.0012, 0.6131], ["N", 0.1638, 0.1675, 0.6158], ["N", 0.3338, 0.5002, 0.6162], ["N", 0.4983, 0.8323, 0.6149], ["N", 0.5016, 0.336, 0.6153], ["N", 0.6683, 0.6713, 0.6174], ["N", 0.8303, 0.0018, 0.6173], ["N", 0.667, 0.1712, 0.6167], ["N", 0.8364, 0.5047, 0.6161], ["N", 0.9969, 0.8324, 0.6151], ["N", 0.0002, 0.3352, 0.6152], ["Ga", 0.1675, 0.6667, 0.5718], ["Ga", 0.3324, 0.9997, 0.5704], ["Ga", 0.1658, 0.1668, 0.5718], ["Ga", 0.3334, 0.5002, 0.5721], ["Ga", 0.4998, 0.8321, 0.5716], ["Ga", 0.5009, 0.3341, 0.5716], ["Ga", 0.6677, 0.6681, 0.5728], ["Ga", 0.8322, 0.9998, 0.5727], ["Ga", 0.6676, 0.1683, 0.5722], ["Ga", 0.834, 0.5013, 0.5722], ["Ga", 0.999, 0.8325, 0.5717], ["Ga", 0.0001, 0.3336, 0.5717], ["N", 0.0, 0.5, 0.5574], ["N", 0.1667, 0.8333, 0.5574], ["N", 0.0, 0.0, 0.5574], ["N", 0.1667, 0.3333, 0.5574], ["N", 0.3333, 0.6667, 0.5574], ["N", 0.3333, 0.1667, 0.5574], ["N", 0.5, 0.5, 0.5574], ["N", 0.6667, 0.8333, 0.5574], ["N", 0.5, 0.0, 0.5574], ["N", 0.6667, 0.3333, 0.5574], ["N", 0.8333, 0.6667, 0.5574], ["N", 0.8333, 0.1667, 0.5574], ["Ga", 0.0, 0.5, 0.5134], ["Ga", 0.1667, 0.8333, 0.5134], ["Ga", 0.0, 0.0, 0.5134], ["Ga", 0.1667, 0.3333, 0.5134], ["Ga", 0.3333, 0.6667, 0.5134], ["Ga", 0.3333, 0.1667, 0.5134], ["Ga", 0.5, 0.5, 0.5134], ["Ga", 0.6667, 0.8333, 0.5134], ["Ga", 0.5, 0.0, 0.5134], ["Ga", 0.6667, 0.3333, 0.5134], ["Ga", 0.8333, 0.6667, 0.5134], ["Ga", 0.8333, 0.1667, 0.5134], ["N", 0.1667, 0.6667, 0.499], ["N", 0.3333, 1.0, 0.499], ["N", 0.1667, 0.1667, 0.499], ["N", 0.3333, 0.5, 0.499], ["N", 0.5, 0.8333, 0.499], ["N", 0.5, 0.3333, 0.499], ["N", 0.6667, 0.6667, 0.499], ["N", 0.8333, 1.0, 0.499], ["N", 0.6667, 0.1667, 0.499], ["N", 0.8333, 0.5, 0.499], ["N", 0.0, 0.8333, 0.499], ["N", 1.0, 0.3333, 0.499], ["Ga", 0.1667, 0.6667, 0.4551], ["Ga", 0.3333, 1.0, 0.4551], ["Ga", 0.1667, 0.1667, 0.4551], ["Ga", 0.3333, 0.5, 0.4551], ["Ga", 0.5, 0.8333, 0.4551], ["Ga", 0.5, 0.3333, 0.4551], ["Ga", 0.6667, 0.6667, 0.4551], ["Ga", 0.8333, 1.0, 0.4551], ["Ga", 0.6667, 0.1667, 0.4551], ["Ga", 0.8333, 0.5, 0.4551], ["Ga", 0.0, 0.8333, 0.4551], ["Ga", 1.0, 0.3333, 0.4551], ["N", 0.0, 0.5, 0.4407], ["N", 0.1667, 0.8333, 0.4407], ["N", 0.0, 0.0, 0.4407], ["N", 0.1667, 0.3333, 0.4407], ["N", 0.3333, 0.6667, 0.4407], ["N", 0.3333, 0.1667, 0.4407], ["N", 0.5, 0.5, 0.4407], ["N", 0.6667, 0.8333, 0.4407], ["N", 0.5, 0.0, 0.4407], ["N", 0.6667, 0.3333, 0.4407], ["N", 0.8333, 0.6667, 0.4407], ["N", 0.8333, 0.1667, 0.4407], ["Ga", 0.0, 0.5, 0.3968], ["Ga", 0.1667, 0.8333, 0.3968], ["Ga", 0.0, 0.0, 0.3968], ["Ga", 0.1667, 0.3333, 0.3968], ["Ga", 0.3333, 0.6667, 0.3968], ["Ga", 0.3333, 0.1667, 0.3968], ["Ga", 0.5, 0.5, 0.3968], ["Ga", 0.6667, 0.8333, 0.3968], ["Ga", 0.5, 0.0, 0.3968], ["Ga", 0.6667, 0.3333, 0.3968], ["Ga", 0.8333, 0.6667, 0.3968], ["Ga", 0.8333, 0.1667, 0.3968], ["N", 0.1667, 0.6667, 0.3824], ["N", 0.3333, 1.0, 0.3824], ["N", 0.1667, 0.1667, 0.3824], ["N", 0.3333, 0.5, 0.3824], ["N", 0.5, 0.8333, 0.3824], ["N", 0.5, 0.3333, 0.3824], ["N", 0.6667, 0.6667, 0.3824], ["N", 0.8333, 1.0, 0.3824], ["N", 0.6667, 0.1667, 0.3824], ["N", 0.8333, 0.5, 0.3824], ["N", 0.0, 0.8333, 0.3824], ["N", 1.0, 0.3333, 0.3824], ["H", 0.3333, 1.0, 0.3595], ["H", 0.1667, 0.1667, 0.3595], ["H", 0.3333, 0.5, 0.3595], ["H", 0.5, 0.8333, 0.3595], ["H", 0.6667, 0.6667, 0.3595], ["H", 0.6667, 0.1667, 0.3595], ["H", 0.8333, 0.5, 0.3595], ["H", 0.0, 0.8333, 0.3595], ["H", 1.0, 0.3333, 0.3595], ["Ga", 0.0004, 0.5016, 0.9999], ["Ga", 0.1683, 0.8319, 0.0028], ["Ga", 0.0022, 0.0022, 0.9999], ["Ga", 0.1649, 0.3313, 0.0025], ["Ga", 0.333, 0.6632, 0.0003], ["Ga", 0.3325, 0.1567, 0.9975], ["Ga", 0.499, 0.4949, 0.001], ["Ga", 0.6676, 0.8333, 0.9998], ["Ga", 0.5011, 0.9977, 0.9992], ["Ga", 0.6698, 0.3335, 0.0008], ["Ga", 0.8371, 0.6676, 0.0009], ["Ga", 0.8324, 0.1648, 0.9968], ["N", 0.1676, 0.6632, 0.015], ["N", 0.3369, 0.9974, 0.0151], ["N", 0.173, 0.1673, 0.0142], ["N", 0.3342, 0.498, 0.0154], ["N", 0.499, 0.8306, 0.014], ["N", 0.4986, 0.3269, 0.0131], ["N", 0.6666, 0.6646, 0.0134], ["N", 0.8338, 0.001, 0.014], ["N", 0.6671, 0.1637, 0.0136], ["N", 0.8345, 0.5005, 0.0154], ["N", 0.0028, 0.8368, 0.0151], ["N", 0.9964, 0.3316, 0.014], ["Ga", 0.1667, 0.6656, 0.0586], ["Ga", 0.3346, 0.0005, 0.0584], ["Ga", 0.1682, 0.1664, 0.058], ["Ga", 0.3335, 0.5001, 0.0587], ["Ga", 0.4997, 0.8333, 0.0579], ["Ga", 0.4992, 0.3315, 0.0577], ["Ga", 0.6668, 0.6668, 0.0579], ["Ga", 0.8336, 0.001, 0.0577], ["Ga", 0.6671, 0.1658, 0.0576], ["Ga", 0.8338, 0.5001, 0.0586], ["Ga", 0.0003, 0.8344, 0.0586], ["Ga", 0.9983, 0.3327, 0.0579], ["N", 0.0, 0.5, 0.0727], ["N", 0.1667, 0.8333, 0.0727], ["N", 0.0, 0.0, 0.0727], ["N", 0.1667, 0.3333, 0.0727], ["N", 0.3333, 0.6667, 0.0727], ["N", 0.3333, 0.1667, 0.0727], ["N", 0.5, 0.5, 0.0727], ["N", 0.6667, 0.8333, 0.0727], ["N", 0.5, 0.0, 0.0727], ["N", 0.6667, 0.3333, 0.0727], ["N", 0.8333, 0.6667, 0.0727], ["N", 0.8333, 0.1667, 0.0727], ["Ga", 0.0, 0.5, 0.1166], ["Ga", 0.1667, 0.8333, 0.1166], ["Ga", 0.0, 0.0, 0.1166], ["Ga", 0.1667, 0.3333, 0.1166], ["Ga", 0.3333, 0.6667, 0.1166], ["Ga", 0.3333, 0.1667, 0.1166], ["Ga", 0.5, 0.5, 0.1166], ["Ga", 0.6667, 0.8333, 0.1166], ["Ga", 0.5, 0.0, 0.1166], ["Ga", 0.6667, 0.3333, 0.1166], ["Ga", 0.8333, 0.6667, 0.1166], ["Ga", 0.8333, 0.1667, 0.1166], ["N", 0.1667, 0.6667, 0.131], ["N", 0.3333, 1.0, 0.131], ["N", 0.1667, 0.1667, 0.131], ["N", 0.3333, 0.5, 0.131], ["N", 0.5, 0.8333, 0.131], ["N", 0.5, 0.3333, 0.131], ["N", 0.6667, 0.6667, 0.131], ["N", 0.8333, 1.0, 0.131], ["N", 0.6667, 0.1667, 0.131], ["N", 0.8333, 0.5, 0.131], ["N", 0.0, 0.8333, 0.131], ["N", 1.0, 0.3333, 0.131], ["Ga", 0.1667, 0.6667, 0.175], ["Ga", 0.3333, 1.0, 0.175], ["Ga", 0.1667, 0.1667, 0.175], ["Ga", 0.3333, 0.5, 0.175], ["Ga", 0.5, 0.8333, 0.175], ["Ga", 0.5, 0.3333, 0.175], ["Ga", 0.6667, 0.6667, 0.175], ["Ga", 0.8333, 1.0, 0.175], ["Ga", 0.6667, 0.1667, 0.175], ["Ga", 0.8333, 0.5, 0.175], ["Ga", 0.0, 0.8333, 0.175], ["Ga", 1.0, 0.3333, 0.175], ["N", 0.0, 0.5, 0.1893], ["N", 0.1667, 0.8333, 0.1893], ["N", 0.0, 0.0, 0.1893], ["N", 0.1667, 0.3333, 0.1893], ["N", 0.3333, 0.6667, 0.1893], ["N", 0.3333, 0.1667, 0.1893], ["N", 0.5, 0.5, 0.1893], ["N", 0.6667, 0.8333, 0.1893], ["N", 0.5, 0.0, 0.1893], ["N", 0.6667, 0.3333, 0.1893], ["N", 0.8333, 0.6667, 0.1893], ["N", 0.8333, 0.1667, 0.1893], ["Ga", 0.0, 0.5, 0.2333], ["Ga", 0.1667, 0.8333, 0.2333], ["Ga", 0.0, 0.0, 0.2333], ["Ga", 0.1667, 0.3333, 0.2333], ["Ga", 0.3333, 0.6667, 0.2333], ["Ga", 0.3333, 0.1667, 0.2333], ["Ga", 0.5, 0.5, 0.2333], ["Ga", 0.6667, 0.8333, 0.2333], ["Ga", 0.5, 0.0, 0.2333], ["Ga", 0.6667, 0.3333, 0.2333], ["Ga", 0.8333, 0.6667, 0.2333], ["Ga", 0.8333, 0.1667, 0.2333], ["N", 0.1667, 0.6667, 0.2477], ["N", 0.3333, 1.0, 0.2477], ["N", 0.1667, 0.1667, 0.2477], ["N", 0.3333, 0.5, 0.2477], ["N", 0.5, 0.8333, 0.2477], ["N", 0.5, 0.3333, 0.2477], ["N", 0.6667, 0.6667, 0.2477], ["N", 0.8333, 1.0, 0.2477], ["N", 0.6667, 0.1667, 0.2477], ["N", 0.8333, 0.5, 0.2477], ["N", 0.0, 0.8333, 0.2477], ["N", 1.0, 0.3333, 0.2477], ["H", 0.3333, 1.0, 0.2706], ["H", 0.1667, 0.1667, 0.2706], ["H", 0.3333, 0.5, 0.2706], ["H", 0.5, 0.8333, 0.2706], ["H", 0.6667, 0.6667, 0.2706], ["H", 0.6667, 0.1667, 0.2706], ["H", 0.8333, 0.5, 0.2706], ["H", 0.0, 0.8333, 0.2706], ["H", 1.0, 0.3333, 0.2706], ["O", 0.0495, 0.3805, 0.842], ["Ta", 0.9943, 0.8467, 0.6984], ["Ta", 0.5226, 0.7405, 0.8106], ["Ta", 0.451, 0.6039, 0.7001], ["O", 0.0445, 0.438, 0.7785], ["Ta", 0.0125, 0.7061, 0.9332], ["O", 0.6653, 0.8525, 0.9591], ["O", 0.5689, 0.5962, 0.799], ["O", 0.6134, 0.9399, 0.8216], ["O", 0.6775, 0.8311, 0.7795], ["O", 0.1574, 0.3444, 0.9607], ["O", 0.333, 0.1516, 0.6682], ["O", 0.6332, 0.8189, 0.8971], ["O", 0.8569, 0.7168, 0.7967], ["Ta", 0.6886, 0.5236, 0.7972], ["O", 0.9003, 0.4796, 0.8492], ["O", 0.6219, 0.839, 0.6734], ["O", 0.9863, 0.9653, 0.6703], ["O", 0.2892, 0.2314, 0.8474], ["Ta", 0.2261, 0.4614, 0.7653], ["O", 0.7816, 0.5316, 0.739], ["O", 0.8758, 0.6822, 0.9612], ["O", 0.1808, 0.8185, 0.9618], ["O", 0.7287, 0.2219, 0.8309], ["Hf", 0.2488, 0.7539, 0.8032], ["O", 0.3541, 0.0835, 0.8985], ["Ta", 0.8381, 0.3513, 0.9356], ["Ta", 0.827, 0.1834, 0.7509], ["O", 0.5348, 0.3523, 0.7818], ["O", 0.4052, 0.9151, 0.7878], ["O", 0.4552, 0.8847, 0.905], ["O", 0.3985, 0.5667, 0.9018], ["Ta", 0.5683, 0.0767, 0.8075], ["O", 0.4663, 0.4703, 0.9594], ["O", 0.7011, 0.3449, 0.9602], ["O", 0.1476, 0.335, 0.6717], ["Ta", 0.0023, 0.8544, 0.8194], ["Ta", 0.6787, 0.5073, 0.7016], ["O", 0.0166, 0.0448, 0.9604], ["N", 0.9287, 0.5437, 0.9052], ["O", 0.1812, 0.8214, 0.9094], ["Ta", 0.5154, 0.2214, 0.7488], ["O", 0.367, 0.7549, 0.8394], ["Ta", 0.0392, 0.4797, 0.8786], ["Hf", 0.6579, 0.9682, 0.9295], ["O", 0.725, 0.2896, 0.9008], ["N", 0.6461, 0.1716, 0.7692], ["Ta", 0.3178, 0.011, 0.6924], ["O", 0.6874, 0.392, 0.6709], ["Ta", 0.707, 0.8287, 0.7393], ["O", 0.7412, 0.6401, 0.8856], ["O", 0.1197, 0.7919, 0.8315], ["O", 0.8567, 0.3473, 0.7283], ["Ta", 0.8188, 0.8311, 0.8897], ["Ta", 0.9632, 0.5448, 0.7502], ["Ta", 0.1845, 0.6852, 0.6941], ["O", 0.9942, 0.5162, 0.958], ["Ta", 0.3466, 0.2409, 0.8866], ["N", 0.7282, 0.0136, 0.7281], ["Hf", 0.5445, 0.9312, 0.7014], ["O", 0.6678, 0.4664, 0.8353], ["O", 0.3277, 0.4779, 0.7284], ["O", 0.5003, 0.9872, 0.9564], ["O", 0.0203, 0.6858, 0.7173], ["O", 0.0149, 0.2464, 0.7308], ["O", 0.2186, 0.6206, 0.8831], ["O", 0.0276, 0.5072, 0.6715], ["O", 0.5232, 0.3501, 0.7197], ["O", 0.8809, 0.1845, 0.7909], ["O", 0.8603, 0.0216, 0.9069], ["Hf", 0.3135, 0.1963, 0.803], ["O", 0.8914, 0.863, 0.7309], ["O", 0.231, 0.2787, 0.9123], ["O", 0.0084, 0.3442, 0.9077], ["N", 0.6334, 0.6468, 0.7182], ["O", 0.4601, 0.9819, 0.6663], ["O", 0.5272, 0.3747, 0.8898], ["O", 0.121, 0.5302, 0.7261], ["O", 0.502, 0.7666, 0.7275], ["O", 0.9148, 0.8897, 0.8521], ["O", 0.1676, 0.9849, 0.7166], ["O", 0.326, 0.0969, 0.9576], ["O", 0.3305, 0.6295, 0.959], ["Ta", 0.4322, 0.7288, 0.8794], ["Ta", 0.3277, 0.4804, 0.9396], ["N", 0.1612, 0.8313, 0.6709], ["O", 0.092, 0.6956, 0.7735], ["O", 0.8411, 0.4619, 0.7892], ["O", 0.5084, 0.507, 0.6718], ["Ta", 0.0086, 0.3366, 0.6944], ["Hf", 0.7345, 0.4586, 0.8776], ["Hf", 0.0134, 0.1724, 0.9324], ["O", 0.4422, 0.1292, 0.8218], ["O", 0.8561, 0.2067, 0.6723], ["O", 0.2538, 0.3324, 0.7853], ["N", 0.3377, 0.6284, 0.7871], ["Ta", 0.903, 0.3508, 0.8151], ["O", 0.5421, 0.6888, 0.8497], ["O", 0.8389, 0.6767, 0.6752], ["O", 0.9559, 0.8337, 0.914], ["Ta", 0.3325, 0.9616, 0.9323], ["O", 0.497, 0.0945, 0.7158], ["O", 0.3244, 0.8407, 0.7153], ["N", 0.8339, 0.1767, 0.9525], ["N", 0.3297, 0.6558, 0.6747], ["O", 0.3383, 0.1184, 0.7625], ["O", 0.1198, 0.0237, 0.8019]]}, "definitions": "The barrier for holes is the channel's valence edge less the insulator's, and that for electrons is the insulator's conduction edge less the channel's. By our own rule, the glass's valence edge passes over one filled level for every 20 anions, which in oxides usually puts it 0.2 to 0.7 eV under the highest, and with nitrogen can put it further. Its conduction edge passes over up to as many empty levels that are spread over fewer than ten atoms.", "run_times": ["r²SCAN and HSE06 on the channel's crystal (4 atoms): 11 s on 16 vCPUs (Intel Xeon).", "melt, quench and vibrations of the glass with PET-MAD, 6 runs (99 atoms): 874 to 940 s each on 4 vCPUs (Intel Xeon).", "r²SCAN relaxation of the glass in the DFT code, 6 runs (99 atoms): 133 to 1,050 s each on 16 vCPUs (AMD EPYC, Intel Xeon).", "levels of the glass in the DFT code, once with HSE06 and twice with dielectric-dependent PBE0, 6 runs (99 atoms): 275 to 479 s each on 16 vCPUs (AMD EPYC, Intel Xeon).", "melt and quench of the insulator on the channel with PET-MAD, 10 runs (275 atoms): 544 to 1,701 s each on 16 vCPUs (AMD EPYC, Intel Xeon).", "r²SCAN relaxation of the stack in the DFT code, 10 runs (365 atoms): 399 to 1,304 s each on 16 vCPUs (Intel Xeon)."]}